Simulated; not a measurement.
{"formula": "Ba2Bi4Sb", "space_group": "I4/mmm", "property": "optical response and colour of a metal", "method": {"name": "r²SCAN+rVV10", "program": "dft", "known_error": "In our tests on 21 metals, its reflectance near 633 nm missed the measured one by 4 percentage points in the median, but by 19 to 28 in copper, TiN and AuAl₂, and in an earlier test by 38 in VN."}, "notes": ["The spectrum is that of independent particles, without local fields or spin–orbit coupling. The free electrons' damping isn't calculated, but taken as 0.1 eV. The transitions between bands are smeared by 0.1 eV, and their lifetimes, which would smooth peaks and dips, are left out.", "A reflectance is a flat surface's at normal incidence, and the colour is that of its mirror reflection in daylight. They and ε are means over polarisations. The film is free-standing and has that mean ε, and the sunlight is AM1.5G. The sphere is far smaller than the wavelength, and a value for a range is a mean over photon energy.", "The lowest plasmon is taken as the first energy at which ε₁ rises through zero with an ε₂ under 2, or under 5 if that zero is sharp. The strongest peak of energy loss can lie far higher. Over 8 eV ε₁ often grazes zero, so the plasmon can be many eV wide, and another zero could have counted. Its energy hasn't been tested against measurement."], "structure": {"cell": {"a": 6.864, "c": 10.808}, "sites": [["Ba", "4c", 0, 0.5, 0], ["Bi", "8f", 0.25, 0.25, 0.25], ["Sb", "2a", 0, 0, 0]], "relaxed_in": "r²SCAN+rVV10", "starting_structure": "a calculated one from the Alexandria database"}, "values": {"unscreened_plasma_energy_of_free_electrons_eV": 5.34, "least_unscreened_plasma_energy_over_polarisations_eV": 4.14, "polarisation_of_plasmon_and_onset": "across c", "lowest_plasmon_eV": 10.67, "interband_onset_eV": null, "reflectance_percent": {"450 nm": 58, "550 nm": 65, "633 nm": 78, "650 nm": 79}, "permittivity_at_633_nm": {"ε1": -13, "ε2": 7.1}, "interband_ε2": {"0.5 eV": 107, "0.75 eV": 50, "1 eV": 29, "1.25 eV": 22, "1.5 eV": 15, "2 eV": 6.4, "3 eV": 5.4, "5 eV": 4.6}, "plasmonic_quality_−ε1/ε2_at_633_nm": 1.9, "colour_CIELAB": {"L*": 86, "a*": 6, "b*": 9, "C*": 10}, "sunlight_absorbed_by_an_opaque_piece_percent": 26, "daylight_through_a_10_nm_film_percent": 45, "width_of_hyperbolic_range_eV": 0.0, "absorption_of_a_small_sphere_in_water_um2_per_um3": {"400 to 700 nm": 27, "700 to 1350 nm": 3.1}, "mean_interband_ε2_from_800_to_2500_nm": 38}, "ground_state": {"method": "r²SCAN+rVV10", "program": "dft", "energy_above_hull_meV_per_atom": 140, "magnetic_order": "none"}, "notes_on_the_results": {"notes": ["The free electrons' plasma energy is 5.34 eV (5.8 across c and 4.1 along c). The plasmon is given for light polarised across c, where the crystal conducts best. With the transitions between bands, the lowest plasmon lies at 10.67 eV, where that polarisation's ε₁ rises through zero and ε₂, with the free electrons' part, is 0.78.", "For light polarised across c, the ε₂ of the transitions between bands is already over 1 at 0.3 eV, the lowest energy that is looked at, so no onset is given. A clear window, in which it stays under 1 just above the plasmon, is looked for only where the plasmon lies under 5 eV.", "At 633 nm, by axis, ε is −16 + 6.3i across c and −7.6 + 8.8i along c. Depending on the polarisation, it reflects 85% across c and 63% along c, a contrast of 21 points by the unrounded values.", "The absorption of a small sphere of it in water has no strong, clear peak between 0.5 and 5 eV, but rises to 82 μm² per μm³ by 5 eV. The sphere's plasmon needs ε₁ near −3.5 and a small ε₂.", "From 2.52 eV to 3.50 eV, ε₁ is negative for one polarisation and positive for another, and that is the widest of several such stretches. But to count as hyperbolic it has to be larger in size than ε₂ in both, and no such range is 0.05 eV wide. Within that stretch it comes nearest at 3.12 eV, where ε is −4.9 + 3.9i across c and 2.4 + 8.6i along c."]}, "run_times": {"this_property": ["r²SCAN+rVV10 single point with independent-particle optics (7 atoms, 245 k-points, 128 bands, k·p interpolation between the k-points): 80 s on 4 vCPUs (AMD EPYC)."]}}